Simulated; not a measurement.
{"formula": "V6FeCo", "space_group": "I4/mmm", "property": "electric field gradients and quadrupole couplings", "method": {"name": "r²SCAN", "program": "dft", "known_error": "In our tests on 74 crystals, none a known magnet or with a U, 83 quadrupole couplings lay typically 10% from the measured ones, but small ones can be far off, and in four salts with nearly degenerate d orbitals Fe's Mössbauer splittings were mostly 1.6 to 3 times too large."}, "notes": ["The gradients are for atoms at rest. Vzz is the tensor's principal value of largest size. A coupling is the size of eQVzz/h, for the isotope's tabulated quadrupole moment Q (Stone, IAEA, INDC(NDS)-0833, 2021). A site's number counts its element's sites in the structure's order.", "The gradients are those of the magnetic state, whose order, uneven filling of the orbitals or slight distortion can give a site a gradient or an asymmetry that the structure's symmetry forbids. Where it makes a site's atoms differ, the largest is given. An NQR line leaves out the hyperfine field of that order, which would split it.", "The remaining notes are on the crystal's structure and ground state.", "r²SCAN puts the magnetic metals Cr, Fe and Co too low in energy beside many of their compounds, so one that has been made can seem unstable, most of all where that element is among its competing phases.", "r²SCAN can give a metal moments that are too large, or that the real one lacks, and can choose the wrong order."], "caution": "Some of these results are doubtful; see the notes after them.", "values": {"sites": {"V1": {"Vzz_1e21_V_per_m2": 2.8, "asymmetry": 0.0, "Vzz_axis": "along c", "isotope": "51V", "quadrupole_coupling_size_MHz": 3.52, "highest_NQR_line_MHz": 0.754}, "V2": {"Vzz_1e21_V_per_m2": 0.9, "asymmetry": 0.71, "Vzz_axis": "along c", "isotope": "51V", "quadrupole_coupling_size_MHz": 1.13, "highest_NQR_line_MHz": 0.229}, "Fe": {"Vzz_1e21_V_per_m2": -3.48, "asymmetry": 0.0}, "Co": {"Vzz_1e21_V_per_m2": -3.36, "asymmetry": 0.0, "isotope": "59Co", "quadrupole_coupling_size_MHz": 34.2, "highest_NQR_line_MHz": 7.32}}}, "structure": {"cell": {"a": 4.154, "c": 11.68}, "sites": [["V", "4e", 0, 0, 0.249], ["V", "8g", 0, 0.5, 0.1236], ["Fe", "2a", 0, 0, 0], ["Co", "2b", 0, 0, 0.5]], "relaxed_in": "r²SCAN", "starting_structure": "a calculated one from the Alexandria database"}, "ground_state": {"method": "r²SCAN", "program": "dft", "energy_above_hull_meV_per_atom": 33, "magnetic_order": "antiferromagnetic", "kind_of_order_is_decided_in_this_method": false}, "notes_on_the_results": {"notes": ["By Löwdin's projections, V1's d orbitals hold 4.06 electrons, and dxy + dx²−y² − (dxz + dyz)/2 − dz² is +0.02, with z along the axis of Vzz; V2's d orbitals hold 4.00 electrons, and dxy + dx²−y² − (dxz + dyz)/2 − dz² is +0.01, with z along the axis of Vzz. These counts move charge from anions to cations, so they compare only between sites with like neighbours, and to about 0.03 electron. A positive imbalance makes Vzz more positive, but uneven p orbitals, which aren't counted, often outweigh it.", "At Fe and Co, a coarser mesh of k-points may change the gradient by up to a quarter, or by 0.04 × 10²¹ V/m² where it is small.", "The remaining notes are on the crystal's structure and ground state.", "Another structure of this formula, one built by analogy with a form of V₆FeNi, in space group Pm-3, lies 29 meV per atom below the crystal.", "The magnetic order is undecided, since the lowest states are too close to rank with confidence."]}, "run_times": {"this_property": ["r²SCAN single point with electric field gradients, 2 runs (16 atoms, spin-polarised): 47 s (432 k-points) and 53 s (968 k-points) on 16 vCPUs (Intel Xeon).", "r²SCAN single point (16 atoms, 432 k-points, spin-polarised): 3.4 min on 16 vCPUs (Intel Xeon).", "Together these used 80 vCPU-minutes."]}}